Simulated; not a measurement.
{"formula": "LaScSi", "space_group": "I4/mmm", "property": "surface energy and work function", "of": {"face": "(1 0 3)", "terminations": ["Sc, with Si at 0.50 Å beneath it as cut", "Si, with La at 1.09 Å beneath it as cut"]}, "method": {"name": "r²SCAN on a slab", "program": "dft", "known_error": "In our r²SCAN tests on four faces of Fe and Ni, work functions were 0.25 to 1.0 eV too low, and Fe's mean surface energy matched measurement; other magnets' are untested."}, "notes": ["The slab was started in the crystal's magnetic order, and no other was tried at the face.", "The surface stress is rough: in our test on one face of a metal, it went from 0.8 to 1.9 N/m with the mesh and the thickness.", "The slab's two sides differ, so its energy and stress are their means, and any pair of numbers is in the order of the terminations.", "The slab is bare and stoichiometric. A learned potential (PET-OMat) chose its cut and starting positions, from which r²SCAN relaxed it, with its middle held. A reconstruction may have been missed, and no other thickness was tried.", "The remaining notes are on the crystal's structure and ground state.", "r²SCAN can give a metal moments that are too large, or that the real one lacks, and can choose the wrong order."], "caution": "Some of these results are doubtful; see the notes after them.", "structure": {"cell": {"a": 4.352, "c": 16.28}, "sites": [["La", "4e", 0, 0, 0.177], ["Sc", "4c", 0, 0.5, 0], ["Si", "4e", 0, 0, 0.3826]], "relaxed_in": "r²SCAN", "starting_structure": "a calculated one from the Materials Project", "slab": {"atoms": 24, "thickness_A": 13.6, "surface_cell": {"a": 4.35, "b": 10.66, "gamma": 101.8}}}, "values": {"mean_surface_energy_J_per_m2": 1.25, "work_function_eV": [3.36, 3.76], "mean_tensile_surface_stress_averaged_over_directions_N_per_m": 0.8, "outer_atoms_move_out_from_slab_middle_A": [{"Sc": -0.12}, {"Si": -0.25}]}, "ground_state": {"method": "r²SCAN", "program": "dft", "energy_above_hull_meV_per_atom": 0, "magnetic_order": "ferromagnetic"}, "notes_on_the_results": {"notes": ["The final run, on a finer mesh than the relaxation's, leaves forces of up to 0.10 eV/Å, so the moves are rough.", "The cut breaks 13.2 La–Si (3.23 to 3.35 Å), 8.8 La–Sc (3.61 Å), 4.4 La–La (3.89 Å), 4.4 Sc–Sc (3.08 Å) and 4.4 Sc–Si (2.90 Å) bonds per nm², for the two new faces together.", "Another cut of this face gives 1.23 J/m²."]}, "run_times": {"this_property": ["The learned potential PET-OMat, first guess at the structure, which DFT may not use (6 atoms): 8 s on 4 vCPUs (Intel Xeon).", "The learned potential PET-OMat, screening and relaxations of candidate slabs, 3 runs (at most 96 atoms): from 24 s (1 face) to 79 s (12 faces) on 16 vCPUs, summing to 2.3 min.", "r²SCAN relaxation in a fixed cell, 6 runs (spin-polarised, cell with vacuum): from 18 s (12 atoms, 81 k-points, 4 steps) to 6.4 min (24 atoms, 36 k-points, 5 steps) on 16 vCPUs (AMD EPYC), summing to 22 min.", "r²SCAN single point, 11 runs (spin-polarised): from 22 s (12 atoms, 169 k-points, cell with vacuum) to 7.3 min (24 atoms, 78 k-points, cell with vacuum) on 16 vCPUs (AMD EPYC), summing to 30 min.", "Together these used 15 vCPU-hours.", "These runs were for 6 cuts of its faces together."]}}